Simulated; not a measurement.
{"material": "amorphous SiO₂/largely crystalline HfO₂ with an oxide layer of 75% Ag and 25% Ti", "family": "dipole layers between amorphous silica and largely crystalline hafnia", "design": {"dopant": "Ag", "codopant": "Ti", "share": 25}, "added_cations_1e14_per_cm2": {"Ag": 5.44, "Ti": 1.81}, "method": "Learned potentials made this structure. NEP89 quenched the two films, and PET-MAD relaxed them, and then, with every mass set to 25 u, melted the middle of the stack at 5000 K, held it at 3200 K for 4.5 ps, cooled it to 1400 K in 9 ps and then to 100 K, and relaxed it. r²SCAN at 500 eV (PAW, Γ point, dipole correction) then relaxed it for up to 12 steps, towards 0.12 eV/Å. Atoms tagged 0 stayed where the potentials put them, and those tagged 2 moved as one body. The undoped stacks' and crystalline oxides' values were calculated beforehand in the DFT code, with the same PAW files. A threshold shift is the vacuum step of a blank, which is the same stack with a layer of HfO₂, less this stack's.", "check_against_measurements": "This method missed its check: for six elements, differences between mean shifts were 0.32 V off, where 0.25 was allowed and predicting no change gives 0.44. That supports a large change's direction, and not its size. The other quantities are unchecked. No measured shift was compared for Ag. Measured with Ti alone, in other stacks: about +0.25 V for 1 nm of its oxide (Maeng et al., Applied Physics Letters 96, 082905, 2010).", "limits": "There is no silicon channel, gate metal or fixed charge, and the layer was put at the interface by hand. The potentials have no explicit long-range electrostatics. PET-MAD's energies favour large dipoles more than r²SCAN's do, so it probably exaggerates differences between layers. The slab's free faces can set its gap. The melt's height is fixed by an assumed volume for each oxide, which the added thickness mostly repeats.", "note": "This is one small glass. Its step scatters from glass to glass by 0.6 to 1.2 V, depending on the layer, so only the mean of many is a prediction. A state's shares are as the DFT code divides it among the atoms, and another division would give other shares.", "zero_of_the_shifts": "The blank only adds HfO₂ to HfO₂, which should shift nothing, yet its vacuum step lies 0.26 ± 0.05 V from that of the stack with no layer, for an unknown cause. So the zero of these shifts is unsure by about that much, and those from the blank were mostly more negative than the measured ones.", "threshold_shift_of_all_cells_V": {"mean": -0.882, "standard_error": 0.079, "cells": 122, "mean_from_the_stack_with_no_layer": -0.603}, "r2SCAN": {"vacuum_step_hafnia_less_silica_eV": 0.167, "slab_gap_eV": 2.807, "highest_filled_state_shares": {"O": 0.39, "Si": 0.01, "Hf": 0.02, "Ag": 0.57, "Ti": 0.02}, "lowest_empty_state_shares": {"O": 0.44, "Si": 0.07, "Hf": 0.02, "Ag": 0.4, "Ti": 0.06}, "threshold_shift_V": -1.785, "largest_force_left_eV_per_angstrom": 0.118, "dopants": {"Ag": {"effective_coordination_number": 3.38, "oxygen_bond_angstrom": 2.31, "share_of_its_oxygens_on_Si": 0.82, "share_of_its_oxygens_on_Hf": 0.32}, "Ti": {"effective_coordination_number": 4.1, "oxygen_bond_angstrom": 1.836, "share_of_its_oxygens_on_Si": 0.33, "share_of_its_oxygens_on_Hf": 0.67}}, "Si_O_Si_bridges": 43, "oxygens_on_one_Si": 11, "O_O_bonds": 0}, "structure_from_the_learned_potentials": {"cell_angstrom": [10.5, 10.5, 29.0], "elements": "O O O O O O Si Si O Si Si O Si Si O O O Si O O O O O Si O Si O O O O O O Si O O Si Si Si O Si O O O O Si O O O Si O O Si Si Si O Si O O O Si O Si O O O Si O O O Si O O O Hf O Hf O O Hf O O O O O Hf Hf O O O O O O Hf O Hf O O O O Hf O O O O O O Hf Hf Hf Hf O O Hf O O O Hf Hf O O O Hf O O O Hf Hf Hf O Hf O O O Hf Hf O O Hf O O O O O Hf Ag Ag O O Ag Ti Ti O Ag O O Ag Ag O O", "tags": "010010110101110000001111100001100101110110010101000011100010001111111111211221122212122212112112111122211112121122222122212122222121121112112111111111111111111", "positions_angstrom": [[6.141, 8.973, 7.57], [8.077, 3.552, 10.981], [9.391, 1.949, 9.33], [10.166, 5.298, 6.524], [0.969, 7.628, 10.024], [6.963, 2.756, 8.682], [8.385, 3.177, 9.416], [0.561, 9.946, 13.404], [1.742, 6.793, 5.752], [4.393, 8.676, 10.756], [8.683, 5.002, 7.13], [8.181, 9.891, 11.271], [7.312, 4.869, 11.49], [4.386, 2.116, 16.114], [5.403, 3.307, 6.725], [3.148, 7.397, 7.929], [1.824, 9.548, 8.253], [3.17, 6.574, 6.524], [3.683, 3.306, 8.702], [4.172, 9.455, 9.319], [5.521, 9.445, 11.637], [6.068, 6.483, 14.71], [7.831, 5.35, 12.921], [3.186, 2.983, 10.292], [4.948, 7.223, 10.379], [0.199, 6.823, 6.274], [8.494, 9.266, 6.846], [4.538, 7.1, 5.796], [6.724, 8.22, 5.275], [1.809, 2.069, 10.484], [4.363, 2.195, 11.017], [7.877, 6.436, 6.909], [0.592, 8.653, 8.84], [2.809, 4.368, 11.132], [10.077, 9.801, 9.323], [9.075, 0.38, 10.097], [1.501, 7.755, 11.556], [7.039, 9.41, 12.319], [7.638, 0.006, 9.084], [7.438, 6.702, 13.856], [1.754, 9.365, 14.332], [3.407, 5.007, 6.776], [8.854, 4.558, 8.703], [2.349, 4.729, 13.92], [5.357, 8.448, 6.213], [7.362, 6.07, 10.31], [4.016, 9.436, 6.555], [7.046, 10.242, 13.684], [8.147, 7.855, 6.064], [7.968, 3.675, 6.444], [6.979, 1.038, 6.737], [7.304, 10.127, 7.558], [0.759, 1.901, 11.741], [5.718, 5.893, 10.06], [9.588, 9.92, 14.078], [4.506, 4.257, 7.691], [0.11, 7.644, 7.676], [5.345, 5.358, 8.605], [7.35, 7.844, 12.69], [3.329, 9.028, 8.003], [9.567, 7.525, 5.296], [6.842, 2.643, 7.072], [1.309, 6.26, 12.148], [8.341, 1.349, 15.304], [0.483, 8.828, 12.197], [8.206, 10.3, 14.883], [3.006, 8.39, 11.547], [5.417, 1.991, 17.422], [5.676, 4.788, 11.294], [1.807, 4.696, 12.401], [9.925, 1.05, 11.386], [1.204, 0.922, 12.986], [10.496, 3.588, 23.724], [3.41, 9.216, 18.576], [0.316, 9.788, 16.472], [10.494, 10.278, 22.198], [5.244, 9.16, 21.911], [3.61, 2.417, 19.65], [7.228, 9.367, 18.169], [5.244, 6.438, 21.712], [5.245, 3.908, 21.902], [6.992, 3.589, 23.721], [10.337, 2.691, 19.741], [8.744, 9.163, 21.905], [5.235, 1.312, 19.542], [6.994, 5.027, 22.192], [10.496, 6.394, 23.663], [10.492, 1.145, 23.675], [6.815, 2.45, 19.799], [1.743, 9.158, 21.906], [3.628, 3.543, 16.137], [3.489, 5.123, 20.054], [1.743, 7.686, 23.295], [3.487, 10.445, 20.152], [10.102, 4.003, 18.162], [8.745, 3.913, 21.909], [8.538, 2.85, 17.886], [3.896, 7.42, 19.213], [7.036, 5.355, 20.107], [7.207, 2.506, 16.366], [5.252, 1.187, 21.714], [8.744, 6.441, 21.709], [3.491, 8.834, 23.725], [7.062, 10.382, 20.038], [7.532, 4.259, 15.681], [3.278, 0.991, 15.862], [5.245, 5.901, 19.318], [1.744, 2.439, 23.3], [8.592, 6.53, 19.558], [5.243, 7.687, 23.298], [1.987, 5.823, 17.519], [0.258, 4.078, 16.185], [10.496, 5.025, 22.192], [3.495, 6.392, 23.667], [1.748, 6.435, 21.709], [10.492, 8.836, 23.722], [3.494, 10.272, 22.197], [0.021, 9.617, 18.41], [6.993, 6.395, 23.666], [6.994, 8.836, 23.724], [8.745, 1.193, 21.714], [1.792, 1.693, 19.625], [1.746, 3.906, 21.905], [9.02, 8.354, 18.955], [3.495, 3.586, 23.722], [3.495, 5.024, 22.192], [8.743, 7.691, 23.294], [5.246, 2.441, 23.296], [3.497, 1.144, 23.666], [8.573, 1.561, 19.657], [1.74, 1.186, 21.717], [5.564, 5.222, 17.524], [5.268, 9.99, 18.231], [6.994, 10.278, 22.199], [7.152, 5.993, 16.551], [0.049, 0.179, 20.101], [6.794, 7.338, 18.376], [8.744, 2.44, 23.301], [1.913, 0.273, 18.139], [10.491, 5.516, 19.793], [6.998, 1.146, 23.674], [8.793, 5.603, 17.795], [5.576, 2.196, 15.003], [1.981, 6.377, 19.471], [5.794, 0.992, 9.988], [2.211, 7.026, 15.227], [7.616, 9.43, 16.137], [8.487, 6.795, 15.048], [8.866, 7.712, 10.492], [2.022, 4.218, 16.646], [2.048, 10.099, 16.028], [1.443, 8.25, 19.044], [4.973, 2.226, 13.012], [0.628, 3.488, 12.31], [1.605, 3.251, 18.128], [9.629, 4.315, 14.295], [4.324, 5.384, 14.291], [3.035, 8.741, 16.632], [8.744, 0.268, 18.12]]}, "structure_after_r2SCAN": {"cell_angstrom": [10.5, 10.5, 29.0], "elements": "O O O O O O Si Si O Si Si O Si Si O O O Si O O O O O Si O Si O O O O O O Si O O Si Si Si O Si O O O O Si O O O Si O O Si Si Si O Si O O O Si O Si O O O Si O O O Si O O O Hf O Hf O O Hf O O O O O Hf Hf O O O O O O Hf O Hf O O O O Hf O O O O O O Hf Hf Hf Hf O O Hf O O O Hf Hf O O O Hf O O O Hf Hf Hf O Hf O O O Hf Hf O O Hf O O O O O Hf Ag Ag O O Ag Ti Ti O Ag O O Ag Ag O O", "tags": "010010110101110000001111100001100101110110010101000011100010001111111111211221122212122212112112111122211112121122222122212122222121121112112111111111111111111", "positions_angstrom": [[6.141, 8.973, 7.57], [8.084, 3.541, 10.976], [9.391, 1.949, 9.33], [10.166, 5.298, 6.524], [1.019, 7.631, 10.017], [6.963, 2.756, 8.682], [8.386, 3.175, 9.416], [0.838, 9.924, 13.415], [1.742, 6.793, 5.752], [4.506, 8.693, 10.741], [8.683, 5.002, 7.13], [8.231, 10.001, 11.277], [7.376, 4.896, 11.464], [4.905, 2.306, 15.942], [5.403, 3.307, 6.725], [3.148, 7.397, 7.929], [1.824, 9.548, 8.253], [3.17, 6.574, 6.524], [3.683, 3.306, 8.702], [4.172, 9.455, 9.319], [5.596, 9.479, 11.672], [6.366, 6.6, 14.75], [7.948, 5.398, 12.855], [3.268, 2.982, 10.285], [5.161, 7.316, 10.276], [0.199, 6.823, 6.274], [8.494, 9.266, 6.846], [4.538, 7.1, 5.796], [6.724, 8.22, 5.275], [1.92, 2.05, 10.477], [4.47, 2.231, 11.009], [7.877, 6.436, 6.909], [0.592, 8.653, 8.84], [2.909, 4.396, 11.047], [10.077, 9.801, 9.323], [9.133, 0.408, 10.117], [1.626, 7.71, 11.532], [7.135, 9.463, 12.331], [7.638, 0.006, 9.084], [7.66, 6.764, 13.785], [2.128, 9.384, 14.238], [3.407, 5.007, 6.776], [8.854, 4.558, 8.703], [2.69, 4.721, 13.811], [5.357, 8.448, 6.213], [7.462, 6.063, 10.254], [4.016, 9.436, 6.555], [7.257, 10.233, 13.724], [8.147, 7.855, 6.064], [7.968, 3.675, 6.444], [6.979, 1.038, 6.737], [7.304, 10.127, 7.558], [0.89, 1.902, 11.749], [5.817, 5.92, 10.024], [9.862, 9.876, 14.059], [4.506, 4.257, 7.691], [0.11, 7.644, 7.676], [5.345, 5.358, 8.605], [7.483, 7.882, 12.597], [3.329, 9.028, 8.003], [9.567, 7.525, 5.296], [6.842, 2.643, 7.072], [1.401, 6.224, 12.124], [8.695, 1.384, 15.216], [0.679, 8.821, 12.202], [8.503, 10.333, 14.839], [3.15, 8.279, 11.516], [5.895, 2.123, 17.266], [5.735, 4.859, 11.291], [1.991, 4.69, 12.375], [10.056, 1.079, 11.362], [1.382, 0.919, 12.962], [11.112, 3.753, 23.606], [3.985, 9.386, 18.442], [0.863, 9.971, 16.352], [11.11, 10.443, 22.081], [5.861, 9.325, 21.794], [4.194, 2.578, 19.554], [7.799, 9.484, 18.135], [5.86, 6.603, 21.594], [5.861, 4.073, 21.784], [7.609, 3.754, 23.604], [10.93, 2.845, 19.626], [9.36, 9.328, 21.788], [5.802, 1.467, 19.427], [7.61, 5.192, 22.075], [11.113, 6.559, 23.546], [11.108, 1.31, 23.558], [7.41, 2.585, 19.579], [2.36, 9.323, 21.789], [4.189, 3.755, 15.985], [4.079, 5.292, 19.944], [2.36, 7.851, 23.178], [4.057, 10.604, 20.026], [10.678, 4.147, 18.044], [9.362, 4.078, 21.792], [9.172, 2.944, 17.715], [4.476, 7.577, 19.057], [7.65, 5.492, 20.005], [7.712, 2.638, 16.314], [5.868, 1.352, 21.597], [9.361, 6.606, 21.592], [4.108, 8.999, 23.608], [7.67, 10.538, 19.952], [8.02, 4.396, 15.622], [3.762, 1.22, 15.624], [5.843, 6.069, 19.262], [2.361, 2.604, 23.183], [9.202, 6.662, 19.457], [5.86, 7.852, 23.181], [2.533, 5.988, 17.388], [0.793, 4.26, 16.077], [11.113, 5.19, 22.075], [4.111, 6.557, 23.55], [2.365, 6.6, 21.592], [11.109, 9.0, 23.605], [4.11, 10.437, 22.08], [0.607, 9.764, 18.292], [7.61, 6.56, 23.549], [7.611, 9.001, 23.607], [9.362, 1.358, 21.597], [2.383, 1.839, 19.505], [2.362, 4.071, 21.788], [9.626, 8.482, 18.851], [4.112, 3.751, 23.605], [4.112, 5.189, 22.075], [9.36, 7.856, 23.177], [5.862, 2.606, 23.179], [4.113, 1.309, 23.549], [9.176, 1.696, 19.527], [2.357, 1.351, 21.6], [6.143, 5.321, 17.492], [5.853, 10.146, 18.16], [7.611, 10.444, 22.082], [7.66, 6.136, 16.508], [0.664, 0.334, 19.969], [7.371, 7.463, 18.327], [9.361, 2.605, 23.184], [2.503, 0.437, 17.986], [11.096, 5.669, 19.664], [7.615, 1.311, 23.557], [9.346, 5.726, 17.686], [6.098, 2.389, 14.842], [2.583, 6.542, 19.356], [5.877, 1.0, 10.043], [2.546, 7.219, 15.312], [8.034, 9.448, 16.114], [8.843, 6.892, 14.839], [9.065, 7.674, 10.698], [2.561, 4.373, 16.508], [2.587, 10.283, 15.875], [2.04, 8.408, 18.902], [5.3, 2.387, 12.92], [0.809, 3.486, 12.325], [2.188, 3.384, 17.978], [10.004, 4.538, 14.293], [4.594, 5.571, 14.213], [3.638, 8.982, 16.474], [9.311, 0.38, 18.002]]}, "run_times": ["melt and quench of 2 cells with the learned potential PET-MAD, 64 runs (159 atoms): 2,038 to 5,096 s each on 4 vCPUs (AMD EPYC, Intel Xeon).", "r²SCAN relaxation, 122 runs (159 atoms): 91 to 1,051 s each on 16 vCPUs (AMD EPYC, Intel Xeon).", "HSE06 single point, 4 runs (159 atoms): 439 to 852 s each on 16 vCPUs (AMD EPYC, Intel Xeon)."]}